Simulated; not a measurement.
{"formula": "CsPuGeSe4", "space_group": "P-1", "property": "orbital make-up of the electronic states", "method": {"name": "r²SCAN+rVV10, with Löwdin's projections of the states", "program": "our DFT code", "known_error": "In our tests on 61 crystals, our DFT code and VASP agreed within 0.05 eV on a centre and 1 point on a share nine times in ten, but another choice of orbitals often changes a share by 10 to 60% of itself, and typically moves a centre by 0.1 eV, or by 0.3 for an early metal's d and 0.7 for a metal's p."}, "notes": ["Our DFT code projects the states on free atoms' orbitals, made orthogonal by Löwdin's method, and our own script averages over energy, so counts and shares are approximate.", "A shell's centre is the mean energy of the middle 80% of its filled states, over all its element's atoms, and its marks are the means around their 10% and 90% points. Its count includes its share of the bonds, so a formally empty shell has one too.", "Energies are from the valence-band top, and states are counted down to −12 eV, or −17 for Cs 5p, Pu 6d, Ge 4s, Ge 4p and Se 4p. A shell may have gaps between its marks, so its centre is a mean and needn't be a level. Weight in a distant band can pull a mark far out, and the centre too.", "In reality the 5f states of Pu are much changed by spin–orbit coupling and by correlation, which are left out, so their figures are only a rough guide.", "The shares of the highest filled and the lowest empty state are means over any states that are degenerate with them. Those within 0.3 eV can differ, since a flatter band nearby can outweigh that state.", "The rest of the states lies in shells that aren't named, such as most elements' outer s, or in no orbital, as between the atoms. Most metals' empty p shells aren't projected on, so their neighbours' counts and shares take in part of that weight.", "The empty d shell of Cs isn't projected on, so the other atoms' shares take in part of that weight.", "The d shell of Pu is wide enough to take in part of the neighbours' states, so its weight in the filled states can be too high.", "These states are calculated without spin–orbit coupling, which would split Cs 5p and Se 4p.", "The remaining notes are on the crystal's structure and ground state.", "A partly filled 5f shell has several states in r²SCAN, and a calculation can end in one that is up to 0.1 eV per atom above the lowest, with another gap and another ranking of the magnetic orders. An order of the 5f electrons can distort a crystal far more here than it really does: in our tests it strained a cubic one by 3.5%.", "r²SCAN puts the filled 5f levels of plutonium too high and the empty ones too low, so the real gap may be much wider than r²SCAN's.", "With spin–orbit coupling a gap in r²SCAN+rVV10 is usually too narrow, so it needn't be nearer the real one than the gap without.", "r²SCAN+rVV10 can choose the wrong magnetic order, or give one to a crystal that really has none."], "caution": "The crystal's structure or ground state is in some doubt; see the notes after the results.", "structure": {"cell": {"a": 6.808, "b": 7.055, "c": 9.661, "alpha": 89.33, "beta": 70.68, "gamma": 83.95}, "sites": [["Cs", "2i", 0.2502, 0.2475, 0.4423], ["Pu", "2i", 0.2357, 0.2062, 0.9502], ["Ge", "2i", 0.2139, 0.7495, 0.1712], ["Se", "2i", 0.0006, 0.5022, 0.1937], ["Se", "2i", 0.0339, 0.9782, 0.7815], ["Se", "2i", 0.4187, 0.7319, 0.3234], ["Se", "2i", 0.4264, 0.7747, 0.9246]], "relaxed_in": "r²SCAN+rVV10", "starting_structure": "a calculated one from the Alexandria database"}, "values": {"filled_shells": {"Cs 5p": {"electrons_per_atom": 6.0, "centre_eV": -8.57, "lower_mark_eV": -8.7, "upper_mark_eV": -8.3}, "Pu 6d": {"electrons_per_atom": 1.9, "centre_eV": null, "lower_mark_eV": null, "upper_mark_eV": -1.5}, "Pu 5f": {"electrons_per_atom": 5.3, "centre_eV": -0.71, "lower_mark_eV": -1.8, "upper_mark_eV": -0.1}, "Ge 4s": {"electrons_per_atom": 1.2, "centre_eV": -9.91, "lower_mark_eV": -14.2, "upper_mark_eV": -7.3}, "Ge 4p": {"electrons_per_atom": 2.3, "centre_eV": null, "lower_mark_eV": null, "upper_mark_eV": -3.1}, "Se 4p": {"electrons_per_atom": 4.5, "centre_eV": -2.45, "lower_mark_eV": -4.9, "upper_mark_eV": -1.1}}, "shares_within_0.3_eV_of_the_valence_band_top_percent": {"Pu 5f": 89, "Se 4p": 9, "Pu 6d": 1, "the rest": 1}, "shares_within_0.3_eV_of_the_conduction_band_bottom_percent": {"Pu 5f": 88, "Se 4p": 8, "Pu 6d": 2, "the rest": 2}, "shares_of_the_highest_filled_state_percent": {"Pu 5f": 68, "Se 4p": 29, "Pu 6d": 1, "the rest": 1}, "shares_of_the_lowest_empty_state_percent": {"Pu 5f": 95, "Se 4p": 2, "Pu 6d": 2, "the rest": 1}, "other_spins_edge_below_the_valence_band_top_eV": 0.56, "other_spins_edge_above_the_conduction_band_bottom_eV": 0.76, "top_and_bottom_have_opposite_spins": false}, "ground_state": {"method": "r²SCAN+rVV10", "program": "our DFT code", "energy_above_hull_meV_per_atom": 0, "magnetic_order": "ferromagnetic", "kind_of_order_is_decided_in_this_method": false}, "notes_on_the_results": {"notes": ["Part of Pu 6d lies far down, among the s bands, which pull its lower mark down to −13.0 eV, and can pull its centre too, which comes out at −4.66 eV, so neither is given as a value.", "Part of Ge 4p lies far down, among the s bands, which pull its lower mark down to −12.8 eV, and can pull its centre too, which comes out at −5.96 eV, so neither is given as a value.", "The highest energy at which Cs 5p holds most of the states is −8.40 eV, and the next band begins 0.35 eV above that.", "The remaining notes are on the crystal's structure and ground state.", "The crystal's relaxation began in space group P2_1/m with 14 atoms in the primitive cell, and didn't keep that symmetry.", "The ground state's moments on plutonium are the spins alone, without the orbital moments that spin–orbit coupling brings. The real moments on plutonium, and their order, may be quite different, or they may vanish.", "The magnetic order is undecided, since an order that lay near or below parallel spins in rougher runs has no final run on this structure."]}, "run_times": {"this_property": ["Our DFT code, r²SCAN+rVV10 single point with density of states (28 atoms, 60 k-points, 216-point k-mesh for the density of states, spin-polarised): 23 min on 16 vCPUs (Intel Xeon)."]}}